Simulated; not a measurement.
{"series": "Metals through monolayer 1T-TiS₂ with one S vacancy in the upper face", "what_changes": "the metal", "about": "These values are gathered from the members' own records, and the series may have further members that aren't given here. A pair of members is compared in the methods that have both. The methods disagree on it if two put it in opposite orders, each by more than any stated margin, and it's otherwise too close to tell if one is within that margin. Signs are counted likewise. A percentage is null where the mean size is within the margin. Agreement between methods doesn't show that they're right.", "quantities": [{"quantity": "the barrier for one neutral atom to pass through, from where it lands on the upper face (0 where it falls into the opening; a low one can hide a deep trap, as it leaves out the energy to get away), in eV", "methods_and_checks": ["Plane-wave PAW DFT in our DFT code, on a neutral, free-standing sheet. r²SCAN+rVV10 (in TaS₂ and NbS₂, rev-vdW-DF2) relaxed the minima and paths, which the learned potential PET-MAD-S 1.6 proposed, and the other functionals are single points at its structures. The barriers are unchecked, as we found no measured one for a metal's passage through a known opening. Against related measurements, mostly on supported sheets or bulk crystals, r²SCAN+rVV10 missed two of our marks. Taking a top under the free atom's energy plus 0.3 eV as passable, it gave 4 of 5 reported outcomes (3 of them inferred with DFT's help), but not the only one that was blocked, Au at bilayer silica. For K on graphene it gave a binding 46% (0.46 eV) stronger, and a height just over 7% lower, than those on graphite, against marks of 25% and 7%. It met our marks on 6 bond lengths in graphene's holes (1.2% off on average; 4 are EXAFS fits of N-doped carbon powders) and on adatoms' sites and magnetism (5 of 6 right, but not Co's site). The search can miss a lower path or minimum. A second one, with other random starts and twice the effort, moved 5 of 58 random cases' barriers by over 0.1 eV: one down by 0.4 eV (53%), and four up by 8 to 14%. Another learned potential led DFT to a barrier over 0.1 eV lower in 2 of 27 (by 4 to 5%), and to such a deeper minimum in 1 of 28 (by 7% of its binding). Cells about twice as large moved 10 barriers by 0.05 eV on average (1.5% of their mean, but 45% of the smallest), and their binding energies by up to 7%, though the cases that depend most on the k-mesh weren't among them. In 4 cases VASP, on the same structures, differed by up to 0.02 eV in the barrier (at most 8%) and up to 0.13 eV in the binding energy (29% of that one)."], "members": [{"member": "Li", "r²SCAN+rVV10": 2.21, "HSE06+rVV10": 2.05, "rev-vdW-DF2": 2.1, "RPBE": 2.15}, {"member": "Na", "r²SCAN+rVV10": 3.99, "HSE06+rVV10": 3.94, "rev-vdW-DF2": 3.72, "RPBE": 3.76}, {"member": "Mg", "note": "A trap lies on the path, out of which the atom has to climb about 2.2 eV in r²SCAN+rVV10, more than the barrier from above. In r²SCAN+rVV10 the cell's moment is 2 μB at the upper landing and 4 at the top, so the barrier assumes that the spin changes freely on the way.", "r²SCAN+rVV10": 1.6, "HSE06+rVV10": 1.53, "rev-vdW-DF2": 1.62, "RPBE": 1.49}, {"member": "Al", "r²SCAN+rVV10": 1.47, "HSE06+rVV10": 1.48, "rev-vdW-DF2": 1.41, "RPBE": 1.35}, {"member": "K", "r²SCAN+rVV10": 4.74, "HSE06+rVV10": 4.63, "rev-vdW-DF2": 4.31, "RPBE": 4.53}, {"member": "Ca", "r²SCAN+rVV10": 2.17, "HSE06+rVV10": 1.84, "rev-vdW-DF2": 2.01, "RPBE": 2.08}, {"member": "Sc", "note": "A trap lies on the path, out of which the atom has to climb about 2.0 eV in r²SCAN+rVV10, more than the barrier from above.", "r²SCAN+rVV10": 1.44, "HSE06+rVV10": 1.3, "rev-vdW-DF2": 1.41, "RPBE": 1.17}, {"member": "Ti", "note": "From above the atom can stop at a height of 1.3 Å, but a way that never rises more than 0.1 eV above that leads on to a minimum that is 0.29 eV lower, in r²SCAN+rVV10 on the coarser k-mesh, if the spin changes freely. So that minimum is taken as the landing. A trap lies on the path, out of which the atom has to climb about 1.7 eV in r²SCAN+rVV10, more than the barrier from above. In r²SCAN+rVV10 the cell's moment is 6 μB at the upper landing and 4 at the top, so the barrier assumes that the spin changes freely on the way.", "r²SCAN+rVV10": 1.32, "HSE06+rVV10": 1.29, "rev-vdW-DF2": 1.11, "RPBE": 1.3}, {"member": "V", "note": "A trap lies on the path, out of which the atom has to climb about 1.4 eV in r²SCAN+rVV10, more than the barrier from above. In r²SCAN+rVV10 the cell's moment is 1 μB at the upper landing and 3 at the top, so the barrier assumes that the spin changes freely on the way.", "r²SCAN+rVV10": 1.04, "HSE06+rVV10": 1.33, "rev-vdW-DF2": 0.42, "RPBE": 0.64}, {"member": "Cr", "note": "In r²SCAN+rVV10 the cell's moment is 2 μB at the upper landing and 0 at the top, so the barrier assumes that the spin changes freely on the way.", "r²SCAN+rVV10": 1.46, "HSE06+rVV10": 1.62, "rev-vdW-DF2": 0.95, "RPBE": 1.12}, {"member": "Mn", "note": "A trap lies on the path, out of which the atom has to climb about 2.0 eV in r²SCAN+rVV10, more than the barrier from above.", "r²SCAN+rVV10": 1.48, "HSE06+rVV10": 1.47, "rev-vdW-DF2": 1.34, "RPBE": 1.35}, {"member": "Fe", "r²SCAN+rVV10": 1.28, "HSE06+rVV10": 1.06, "rev-vdW-DF2": 1.3, "RPBE": 1.2}, {"member": "Co", "r²SCAN+rVV10": 1.19, "HSE06+rVV10": 0.52, "rev-vdW-DF2": 1.72, "RPBE": 1.54}, {"member": "Ni", "r²SCAN+rVV10": 1.25, "HSE06+rVV10": 1.31, "rev-vdW-DF2": 1.15, "RPBE": 1.1}, {"member": "Cu", "note": "In r²SCAN+rVV10 the cell's moment is 3 μB at the upper landing and 1 at the top, so the barrier assumes that the spin changes freely on the way.", "r²SCAN+rVV10": 1.05, "HSE06+rVV10": 1.05, "rev-vdW-DF2": 0.78, "RPBE": 0.97}, {"member": "Zn", "note": "In r²SCAN+rVV10 the cell's moment is 2 μB at the upper landing and 4 at the top, so the barrier assumes that the spin changes freely on the way.", "r²SCAN+rVV10": 1.54, "HSE06+rVV10": 1.62, "rev-vdW-DF2": 1.84, "RPBE": 1.94}, {"member": "Ga", "r²SCAN+rVV10": 2.17, "HSE06+rVV10": 2.46, "rev-vdW-DF2": 2.35, "RPBE": 2.38}, {"member": "Sr", "r²SCAN+rVV10": 3.19, "HSE06+rVV10": 2.86, "rev-vdW-DF2": 2.9, "RPBE": 3.0}, {"member": "Y", "r²SCAN+rVV10": 1.68, "HSE06+rVV10": 1.48, "rev-vdW-DF2": 1.66, "RPBE": 1.73}, {"member": "Zr", "note": "A trap lies on the path, out of which the atom has to climb about 1.3 eV in r²SCAN+rVV10, more than the barrier from above. On the way from below the atom meets a trap, out of which it has to climb about 1.3 eV in r²SCAN+rVV10, more than the barrier from that side. In r²SCAN+rVV10 the cell's moment is 4 μB at the upper landing and 2 at the top, so the barrier assumes that the spin changes freely on the way. At the landing from above the guest has pulled one of the sheet's atoms from its place, so the opening has changed.", "r²SCAN+rVV10": 0.98, "HSE06+rVV10": 0.98, "rev-vdW-DF2": 0.68, "RPBE": 0.8}, {"member": "Nb", "note": "A trap lies on the path, out of which the atom has to climb about 1.7 eV in r²SCAN+rVV10, more than the barrier from above. In r²SCAN+rVV10 the cell's moment is 1 μB at the upper landing and 3 at the top, so the barrier assumes that the spin changes freely on the way.", "r²SCAN+rVV10": 0.63, "HSE06+rVV10": 0.41, "rev-vdW-DF2": 0.55, "RPBE": 0.56}, {"member": "Mo", "note": "From above the atom can stop at a height of 1.8 Å, but a way that never rises more than 0.1 eV above that leads on to a minimum that is 0.87 eV lower, in r²SCAN+rVV10 on the coarser k-mesh. So that minimum is taken as the landing. In r²SCAN+rVV10 the cell's moment is 2 μB at the upper landing and 0 at the top, so the barrier assumes that the spin changes freely on the way.", "r²SCAN+rVV10": 1.44, "HSE06+rVV10": 1.44, "rev-vdW-DF2": 1.42, "RPBE": 1.46}, {"member": "Ru", "r²SCAN+rVV10": 1.16, "HSE06+rVV10": 1.13, "rev-vdW-DF2": 0.9, "RPBE": 1.11}, {"member": "Rh", "note": "A trap lies on the path, out of which the atom has to climb about 1.0 eV in r²SCAN+rVV10, more than the barrier from above.", "r²SCAN+rVV10": 0.77, "HSE06+rVV10": 0.71, "rev-vdW-DF2": 0.72, "RPBE": 1.02}, {"member": "Pd", "note": "In r²SCAN+rVV10 the cell's moment is 0 μB at the upper landing and 2 at the top, so the barrier assumes that the spin changes freely on the way.", "r²SCAN+rVV10": 1.1, "HSE06+rVV10": 0.92, "rev-vdW-DF2": 1.09, "RPBE": 1.22}, {"member": "Ag", "note": "In r²SCAN+rVV10 the cell's moment is 0 μB at the upper landing and 3 at the top, so the barrier assumes that the spin changes freely on the way.", "r²SCAN+rVV10": 2.26, "HSE06+rVV10": 1.95, "rev-vdW-DF2": 2.29, "RPBE": 2.41}, {"member": "Cd", "r²SCAN+rVV10": 2.43, "HSE06+rVV10": 2.49, "rev-vdW-DF2": 2.22, "RPBE": 2.25}, {"member": "In", "note": "A trap lies on the path, out of which the atom has to climb about 2.9 eV in r²SCAN+rVV10, more than the barrier from above.", "r²SCAN+rVV10": 2.58, "HSE06+rVV10": 2.63, "rev-vdW-DF2": 2.57, "RPBE": 2.57}, {"member": "Sn", "r²SCAN+rVV10": 3.28, "HSE06+rVV10": 2.93, "rev-vdW-DF2": 3.24, "RPBE": 3.19}, {"member": "Sb", "r²SCAN+rVV10": 3.09, "HSE06+rVV10": 2.98, "rev-vdW-DF2": 2.86, "RPBE": 2.85}, {"member": "Cs", "r²SCAN+rVV10": 6.5, "HSE06+rVV10": 6.31, "rev-vdW-DF2": 5.9, "RPBE": 5.98}, {"member": "Hf", "note": "A trap lies on the path, out of which the atom has to climb about 1.2 eV in r²SCAN+rVV10, more than the barrier from above. On the way from below the atom meets a trap, out of which it has to climb about 1.2 eV in r²SCAN+rVV10, more than the barrier from that side. At the landing from above the guest has pulled one of the sheet's atoms from its place, so the opening has changed.", "r²SCAN+rVV10": 0.89, "HSE06+rVV10": 0.85, "rev-vdW-DF2": 0.75, "RPBE": 0.85}, {"member": "Ta", "note": "A trap lies on the path, out of which the atom has to climb about 1.8 eV in r²SCAN+rVV10, more than the barrier from above. On the way from below the atom meets a trap, out of which it has to climb about 1.3 eV in r²SCAN+rVV10, more than the barrier from that side. In r²SCAN+rVV10 the cell's moment is 1 μB at the upper landing and 3 at the top, so the barrier assumes that the spin changes freely on the way. At the landing from above the guest has pulled one of the sheet's atoms from its place, so the opening has changed.", "r²SCAN+rVV10": 1.3, "HSE06+rVV10": 1.1, "rev-vdW-DF2": 1.35, "RPBE": 1.32}, {"member": "W", "note": "A trap lies on the path, out of which the atom has to climb about 1.6 eV in r²SCAN+rVV10, more than the barrier from above. In r²SCAN+rVV10 the cell's moment is 2 μB at the upper landing and 4 at the top, so the barrier assumes that the spin changes freely on the way. Another proposed path gave no reliable top, and could be lower.", "r²SCAN+rVV10": 0.6, "HSE06+rVV10": 0.42, "rev-vdW-DF2": 0.64, "RPBE": 0.8}, {"member": "Re", "note": "A trap lies on the path, out of which the atom has to climb about 1.5 eV in r²SCAN+rVV10, more than the barrier from above.", "r²SCAN+rVV10": 0.56, "HSE06+rVV10": 0.3, "rev-vdW-DF2": 0.49, "RPBE": 0.62}, {"member": "Ir", "r²SCAN+rVV10": 0.99, "HSE06+rVV10": 0.96, "rev-vdW-DF2": 0.9, "RPBE": 1.12}, {"member": "Pt", "r²SCAN+rVV10": 1.99, "HSE06+rVV10": 2.06, "rev-vdW-DF2": 1.82, "RPBE": 1.97}, {"member": "Au", "r²SCAN+rVV10": 2.62, "HSE06+rVV10": 2.43, "rev-vdW-DF2": 2.57, "RPBE": 2.74}, {"member": "Pb", "note": "In r²SCAN+rVV10 the cell's moment is 1 μB at the upper landing and 4 at the top, so the barrier assumes that the spin changes freely on the way.", "r²SCAN+rVV10": 3.83, "HSE06+rVV10": 3.55, "rev-vdW-DF2": 3.59, "RPBE": 3.66}, {"member": "Bi", "r²SCAN+rVV10": 3.3, "HSE06+rVV10": 3.15, "rev-vdW-DF2": 3.08, "RPBE": 3.08}], "agreement": {"margin": 0.1, "all methods": {"on_each_member's_sign": {"agree": 40, "disagree": 0}, "on_each_pair's_order": {"agree": 632, "disagree": 57, "too_close_to_tell": 91}}, "HSE06+rVV10 against r²SCAN+rVV10": {"on_each_member's_sign": {"agree": 40, "disagree": 0}, "on_each_pair's_order": {"agree": 687, "disagree": 13, "too_close_to_tell": 80}, "mean_difference": -0.101, "mean_absolute_difference_as_percent_of_the_mean_size": 7.9, "mean_absolute_difference_in_changes_between_members_as_percent_of_their_mean_size": 15.3}, "rev-vdW-DF2 against r²SCAN+rVV10": {"on_each_member's_sign": {"agree": 40, "disagree": 0}, "on_each_pair's_order": {"agree": 688, "disagree": 18, "too_close_to_tell": 74}, "mean_difference": -0.121, "mean_absolute_difference_as_percent_of_the_mean_size": 9.1, "mean_absolute_difference_in_changes_between_members_as_percent_of_their_mean_size": 17.8}, "RPBE against r²SCAN+rVV10": {"on_each_member's_sign": {"agree": 40, "disagree": 0}, "on_each_pair's_order": {"agree": 671, "disagree": 19, "too_close_to_tell": 90}, "mean_difference": -0.0547, "mean_absolute_difference_as_percent_of_the_mean_size": 8.1, "mean_absolute_difference_in_changes_between_members_as_percent_of_their_mean_size": 16.7}}}, {"quantity": "the atom's binding energy in the deepest minimum that was found at the opening with the sheet's atoms in their places, from the free atom (positive where it binds), in eV", "methods_and_checks": ["Plane-wave PAW DFT in our DFT code, on a neutral, free-standing sheet. r²SCAN+rVV10 (in TaS₂ and NbS₂, rev-vdW-DF2) relaxed the minima and paths, which the learned potential PET-MAD-S 1.6 proposed, and the other functionals are single points at its structures. The barriers are unchecked, as we found no measured one for a metal's passage through a known opening. Against related measurements, mostly on supported sheets or bulk crystals, r²SCAN+rVV10 missed two of our marks. Taking a top under the free atom's energy plus 0.3 eV as passable, it gave 4 of 5 reported outcomes (3 of them inferred with DFT's help), but not the only one that was blocked, Au at bilayer silica. For K on graphene it gave a binding 46% (0.46 eV) stronger, and a height just over 7% lower, than those on graphite, against marks of 25% and 7%. It met our marks on 6 bond lengths in graphene's holes (1.2% off on average; 4 are EXAFS fits of N-doped carbon powders) and on adatoms' sites and magnetism (5 of 6 right, but not Co's site). The search can miss a lower path or minimum. A second one, with other random starts and twice the effort, moved 5 of 58 random cases' barriers by over 0.1 eV: one down by 0.4 eV (53%), and four up by 8 to 14%. Another learned potential led DFT to a barrier over 0.1 eV lower in 2 of 27 (by 4 to 5%), and to such a deeper minimum in 1 of 28 (by 7% of its binding). Cells about twice as large moved 10 barriers by 0.05 eV on average (1.5% of their mean, but 45% of the smallest), and their binding energies by up to 7%, though the cases that depend most on the k-mesh weren't among them. In 4 cases VASP, on the same structures, differed by up to 0.02 eV in the barrier (at most 8%) and up to 0.13 eV in the binding energy (29% of that one)."], "members": [{"member": "Li", "r²SCAN+rVV10": 3.48, "HSE06+rVV10": 3.5, "rev-vdW-DF2": 3.31, "RPBE": 3.1}, {"member": "Na", "r²SCAN+rVV10": 3.02, "HSE06+rVV10": 2.98, "rev-vdW-DF2": 2.71, "RPBE": 2.5}, {"member": "Mg", "note": "In r²SCAN+rVV10 a minimum away from the opening lies 0.13 eV deeper.", "r²SCAN+rVV10": 2.64, "HSE06+rVV10": 2.39, "rev-vdW-DF2": 2.16, "RPBE": 1.88}, {"member": "Al", "note": "In r²SCAN+rVV10 a minimum away from the opening lies 0.13 eV deeper.", "r²SCAN+rVV10": 3.36, "HSE06+rVV10": 3.18, "rev-vdW-DF2": 3.04, "RPBE": 2.69}, {"member": "K", "r²SCAN+rVV10": 3.4, "HSE06+rVV10": 3.36, "rev-vdW-DF2": 3.08, "RPBE": 2.79}, {"member": "Ca", "r²SCAN+rVV10": 4.78, "HSE06+rVV10": 4.36, "rev-vdW-DF2": 4.31, "RPBE": 3.87}, {"member": "Sc", "note": "In r²SCAN+rVV10 a minimum with an atom of the sheet out of its place lies 0.2 eV deeper.", "r²SCAN+rVV10": 5.77, "HSE06+rVV10": 5.42, "rev-vdW-DF2": 5.67, "RPBE": 5.12}, {"member": "Ti", "note": "In r²SCAN+rVV10 a minimum with an atom of the sheet out of its place lies 0.25 eV deeper.", "r²SCAN+rVV10": 4.99, "HSE06+rVV10": 4.64, "rev-vdW-DF2": 5.46, "RPBE": 4.87}, {"member": "V", "note": "In r²SCAN+rVV10 a minimum with an atom of the sheet out of its place lies 0.17 eV deeper.", "r²SCAN+rVV10": 4.34, "HSE06+rVV10": 4.1, "rev-vdW-DF2": 4.39, "RPBE": 3.89}, {"member": "Cr", "note": "In r²SCAN+rVV10 a minimum away from the opening lies 0.14 eV deeper.", "r²SCAN+rVV10": 3.0, "HSE06+rVV10": 2.73, "rev-vdW-DF2": 3.13, "RPBE": 2.56}, {"member": "Mn", "note": "In r²SCAN+rVV10 a minimum away from the opening lies 0.08 eV deeper.", "r²SCAN+rVV10": 3.36, "HSE06+rVV10": 2.88, "rev-vdW-DF2": 3.3, "RPBE": 2.85}, {"member": "Fe", "r²SCAN+rVV10": 4.08, "HSE06+rVV10": 2.92, "rev-vdW-DF2": 4.36, "RPBE": 3.63}, {"member": "Co", "r²SCAN+rVV10": 4.17, "HSE06+rVV10": 2.54, "rev-vdW-DF2": 4.84, "RPBE": 3.91}, {"member": "Ni", "r²SCAN+rVV10": 4.67, "HSE06+rVV10": 3.5, "rev-vdW-DF2": 4.84, "RPBE": 4.04}, {"member": "Cu", "r²SCAN+rVV10": 3.44, "HSE06+rVV10": 2.87, "rev-vdW-DF2": 2.89, "RPBE": 2.35}, {"member": "Zn", "r²SCAN+rVV10": 1.11, "HSE06+rVV10": 1.07, "rev-vdW-DF2": 0.91, "RPBE": 0.37}, {"member": "Ga", "r²SCAN+rVV10": 2.99, "HSE06+rVV10": 3.05, "rev-vdW-DF2": 2.87, "RPBE": 2.43}, {"member": "Sr", "r²SCAN+rVV10": 4.75, "HSE06+rVV10": 4.4, "rev-vdW-DF2": 4.2, "RPBE": 3.77}, {"member": "Y", "r²SCAN+rVV10": 6.09, "HSE06+rVV10": 6.09, "rev-vdW-DF2": 5.91, "RPBE": 5.33}, {"member": "Zr", "note": "In r²SCAN+rVV10 a minimum with an atom of the sheet out of its place lies 0.19 eV deeper. At the landing from above the guest has pulled one of the sheet's atoms from its place, so the opening has changed.", "r²SCAN+rVV10": 6.17, "HSE06+rVV10": 6.32, "rev-vdW-DF2": 6.62, "RPBE": 5.9}, {"member": "Nb", "note": "In r²SCAN+rVV10 a minimum with an atom of the sheet out of its place lies 0.09 eV deeper. In r²SCAN+rVV10 a minimum away from the opening lies 0.11 eV deeper.", "r²SCAN+rVV10": 5.5, "HSE06+rVV10": 5.38, "rev-vdW-DF2": 6.21, "RPBE": 5.29}, {"member": "Mo", "r²SCAN+rVV10": 4.01, "HSE06+rVV10": 4.01, "rev-vdW-DF2": 4.95, "RPBE": 3.95}, {"member": "Ru", "note": "In r²SCAN+rVV10 a minimum with an atom of the sheet out of its place lies 0.05 eV deeper.", "r²SCAN+rVV10": 4.93, "HSE06+rVV10": 4.52, "rev-vdW-DF2": 5.58, "RPBE": 4.46}, {"member": "Rh", "r²SCAN+rVV10": 4.89, "HSE06+rVV10": 4.2, "rev-vdW-DF2": 5.35, "RPBE": 4.27}, {"member": "Pd", "r²SCAN+rVV10": 3.54, "HSE06+rVV10": 2.95, "rev-vdW-DF2": 3.23, "RPBE": 2.24}, {"member": "Ag", "r²SCAN+rVV10": 2.33, "HSE06+rVV10": 1.96, "rev-vdW-DF2": 2.16, "RPBE": 1.34}, {"member": "Cd", "r²SCAN+rVV10": 1.16, "HSE06+rVV10": 1.11, "rev-vdW-DF2": 0.9, "RPBE": 0.25}, {"member": "In", "r²SCAN+rVV10": 2.96, "HSE06+rVV10": 3.02, "rev-vdW-DF2": 2.82, "RPBE": 2.32}, {"member": "Sn", "r²SCAN+rVV10": 3.24, "HSE06+rVV10": 3.25, "rev-vdW-DF2": 3.25, "RPBE": 2.63}, {"member": "Sb", "r²SCAN+rVV10": 2.22, "HSE06+rVV10": 2.28, "rev-vdW-DF2": 2.5, "RPBE": 1.67}, {"member": "Cs", "r²SCAN+rVV10": 3.7, "HSE06+rVV10": 3.67, "rev-vdW-DF2": 3.36, "RPBE": 2.9}, {"member": "Hf", "note": "At the landing from above the guest has pulled one of the sheet's atoms from its place, so the opening has changed.", "r²SCAN+rVV10": 6.54, "HSE06+rVV10": 6.41, "rev-vdW-DF2": 6.42, "RPBE": 5.8}, {"member": "Ta", "note": "At the landing from above the guest has pulled one of the sheet's atoms from its place, so the opening has changed.", "r²SCAN+rVV10": 6.94, "HSE06+rVV10": 6.77, "rev-vdW-DF2": 7.0, "RPBE": 6.35}, {"member": "W", "note": "In its deepest minimum the guest has taken the site of one Ti, which it has pushed 2.2 Å away. That minimum still counts, as that atom keeps at least half of its bonds. Another proposed path gave no reliable top, and could be lower.", "r²SCAN+rVV10": 6.24, "HSE06+rVV10": 6.15, "rev-vdW-DF2": 7.11, "RPBE": 6.03}, {"member": "Re", "r²SCAN+rVV10": 5.45, "HSE06+rVV10": 5.16, "rev-vdW-DF2": 5.82, "RPBE": 4.86}, {"member": "Ir", "r²SCAN+rVV10": 5.96, "HSE06+rVV10": 5.5, "rev-vdW-DF2": 6.27, "RPBE": 5.12}, {"member": "Pt", "r²SCAN+rVV10": 5.44, "HSE06+rVV10": 5.07, "rev-vdW-DF2": 5.32, "RPBE": 4.16}, {"member": "Au", "r²SCAN+rVV10": 3.43, "HSE06+rVV10": 3.0, "rev-vdW-DF2": 3.19, "RPBE": 2.17}, {"member": "Pb", "r²SCAN+rVV10": 3.15, "HSE06+rVV10": 3.06, "rev-vdW-DF2": 3.31, "RPBE": 2.53}, {"member": "Bi", "r²SCAN+rVV10": 2.15, "HSE06+rVV10": 2.28, "rev-vdW-DF2": 2.53, "RPBE": 1.65}], "agreement": {"margin": 0.1, "all methods": {"on_each_member's_sign": {"agree": 40, "disagree": 0}, "on_each_pair's_order": {"agree": 631, "disagree": 95, "too_close_to_tell": 54}}, "HSE06+rVV10 against r²SCAN+rVV10": {"on_each_member's_sign": {"agree": 40, "disagree": 0}, "on_each_pair's_order": {"agree": 674, "disagree": 43, "too_close_to_tell": 63}, "mean_difference": -0.283, "mean_absolute_difference_as_percent_of_the_mean_size": 7.5, "mean_absolute_difference_in_changes_between_members_as_percent_of_their_mean_size": 22.6}, "rev-vdW-DF2 against r²SCAN+rVV10": {"on_each_member's_sign": {"agree": 40, "disagree": 0}, "on_each_pair's_order": {"agree": 684, "disagree": 32, "too_close_to_tell": 64}, "mean_difference": 0.0472, "mean_absolute_difference_as_percent_of_the_mean_size": 7.9, "mean_absolute_difference_in_changes_between_members_as_percent_of_their_mean_size": 27.0}, "RPBE against r²SCAN+rVV10": {"on_each_member's_sign": {"agree": 40, "disagree": 0}, "on_each_pair's_order": {"agree": 692, "disagree": 31, "too_close_to_tell": 57}, "mean_difference": -0.639, "mean_absolute_difference_as_percent_of_the_mean_size": 15.6, "mean_absolute_difference_in_changes_between_members_as_percent_of_their_mean_size": 20.1}}}]}